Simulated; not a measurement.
{"material": "amorphous Mg₂Nb₂O₇ on GaAs", "family": "amorphous insulators on silicon, germanium and other cubic channels", "design": {"channel": "GaAs", "host": "Nb", "guest": "Mg", "share": 0.5, "nitrogen": 0}, "what": "one periodic stack of amorphous Mg₂Nb₂O₇ and GaAs(001), with two interfaces", "formula": "Ga48Mg26Nb26As40O103", "method": "A stack is periodic, with two abrupt interfaces on GaAs(001), and has no native oxide, interlayer, hydrogen or fixed charge. Both of the channel's faces end in Ga. The insulator has just enough extra anions to take the electrons of the faces' cut bonds. The insulator was melted and quenched between the faces by the learned potential PET-MAD, with every mass set to 25 u, under restraints that keep the channel whole, its back bonds free of anions, the anions apart and the film unpolarised. Then r²SCAN relaxed it for up to about eight steps at one k-point, with the channel's inner planes held, and lined up the two sides by the potentials at their atoms. The insulator's edges are medians over 6 cells of the glass alone, which PET-MAD quenched and r²SCAN relaxed. They are from PBE0 with 1/ε∞ of exact exchange, in one snapshot of PET-MAD's zero-point and 300 K vibrations. The channel's edges are HSE06's at r²SCAN's lattice, with the valence edge raised as spin–orbit coupling raises r²SCAN's. The code is our DFT code, but for the channel's lattice and spin–orbit shift and the glass's ε∞, which are VASP's.", "check_against_measurements": {"summary": "This method failed its check, against internal photoemission from one group on 12 channels and photoemission from seven groups on silicon. Between channels, a change in the insulator's conduction edge over the channel's valence edge was 0.68 eV off (root mean square), where 0.5 was allowed and predicting no change gives 0.70. A change of insulator was 0.69 eV off for electrons, against 0.64, and 0.87 for holes, against 0.92. Without silica, both were about twice as far off as predicting no change. Against internal photoemission, the conduction edges of insulators other than silica lay 0.5 eV too low on silicon, on average, and 0.5 eV too high on germanium. Barriers for holes were 0.7 eV too high on average, and Al₂O₃'s and HfO₂'s on silicon 0.9 to 2.3 eV too high. Nine of the alloy channels weren't compared, SiGe among them. The channel's gap, which the barrier for electrons subtracts, is unchecked, as are the density, the permittivity and the bonds.", "properties": {}}, "caveats": ["The potential feels no long-range field, and it sets where the ions near the interface end up, and so the interface's dipole. Melting eight pairs again in r²SCAN moved their mean barriers by up to 0.7 eV, and the standard errors leave that out.", "A stack has a gap if r²SCAN gives it over 0.3 eV at its one k-point. The others are averaged in, and the mean is unsound if they are the majority.", "By our own rule, a cell is partly crystallised if its cations' strongest Bragg peak is over half a perfect crystal's. Glassy ones have 0.15 to 0.4 of it, and some lie between.", "The hybrid's gaps of these glasses can miss those of real films by about 2 eV either way. Silica's is 9.9 eV against a measured 8.9 (Afanas'ev and Stesmans, 2000)."], "this_stack": {"electron_barrier_ev": 1.16, "hole_barrier_ev": 3.29, "r2scan_gap_at_one_k_point_ev": 1.631}, "mean_of_all_stacks": {"electron_barrier_ev": 1.038, "hole_barrier_ev": 3.412, "percent_with_a_gap": 100.0}, "partly_crystallised": false, "strongest_bragg_peak_of_the_cations": 0.151, "mean_atom_of_the_channel_faces": {"bonds_to_insulator_anions": 2.0, "bonds_to_insulator_cations": 0.125, "bonds_along_the_face": 0.0, "share_with_under_four_bonds": 0.062}, "largest_force_left_ev_angstrom": 0.057, "quench_ps": 15.0, "structure_from_learned_potential": {"lattice_angstrom": [[11.336, 0.0, 0.0], [0.0, 11.336, 0.0], [0.0, 0.0, 33.357]], "sites_fractional": [["Ga", 0.0001, 0.9813, 0.4182], ["Ga", 0.2867, 0.2791, 0.4293], ["Ga", 0.0085, 0.524, 0.4258], ["Ga", 0.2388, 0.7348, 0.4356], ["Ga", 0.5305, 0.0475, 0.4307], ["Ga", 0.7672, 0.2204, 0.4286], ["Ga", 0.4986, 0.5039, 0.4228], ["Ga", 0.78, 0.787, 0.4261], ["As", 0.1305, 0.3789, 0.3877], ["As", 0.3801, 0.1317, 0.3842], ["As", 0.1357, 0.8622, 0.3811], ["As", 0.3739, 0.6359, 0.385], ["As", 0.6439, 0.378, 0.3867], ["As", 0.8828, 0.1212, 0.3788], ["As", 0.6252, 0.8883, 0.3876], ["As", 0.8721, 0.6333, 0.3834], ["Ga", 0.0068, 0.2562, 0.341], ["Ga", 0.2507, 0.9999, 0.3408], ["Ga", 0.003, 0.751, 0.3396], ["Ga", 0.2523, 0.503, 0.3418], ["Ga", 0.5085, 0.2562, 0.3416], ["Ga", 0.7483, 0.0007, 0.3396], ["Ga", 0.502, 0.7573, 0.3423], ["Ga", 0.7518, 0.5046, 0.3405], ["As", 0.125, 0.125, 0.2974], ["As", 0.375, 0.375, 0.2974], ["As", 0.125, 0.625, 0.2974], ["As", 0.375, 0.875, 0.2974], ["As", 0.625, 0.125, 0.2974], ["As", 0.875, 0.375, 0.2974], ["As", 0.625, 0.625, 0.2974], ["As", 0.875, 0.875, 0.2974], ["Ga", 0.0, 0.0, 0.2549], ["Ga", 0.25, 0.25, 0.2549], ["Ga", 0.0, 0.5, 0.2549], ["Ga", 0.25, 0.75, 0.2549], ["Ga", 0.5, 0.0, 0.2549], ["Ga", 0.75, 0.25, 0.2549], ["Ga", 0.5, 0.5, 0.2549], ["Ga", 0.75, 0.75, 0.2549], ["As", 0.125, 0.375, 0.2124], ["As", 0.375, 0.125, 0.2124], ["As", 0.125, 0.875, 0.2124], ["As", 0.375, 0.625, 0.2124], ["As", 0.625, 0.375, 0.2124], ["As", 0.875, 0.125, 0.2124], ["As", 0.625, 0.875, 0.2124], ["As", 0.875, 0.625, 0.2124], ["Ga", 0.0, 0.25, 0.1699], ["Ga", 0.25, 0.0, 0.1699], ["Ga", 0.0, 0.75, 0.1699], ["Ga", 0.25, 0.5, 0.1699], ["Ga", 0.5, 0.25, 0.1699], ["Ga", 0.75, 0.0, 0.1699], ["Ga", 0.5, 0.75, 0.1699], ["Ga", 0.75, 0.5, 0.1699], ["As", 0.125, 0.125, 0.1274], ["As", 0.375, 0.375, 0.1274], ["As", 0.125, 0.625, 0.1274], ["As", 0.375, 0.875, 0.1274], ["As", 0.625, 0.125, 0.1274], ["As", 0.875, 0.375, 0.1274], ["As", 0.625, 0.625, 0.1274], ["As", 0.875, 0.875, 0.1274], ["Ga", 0.9996, 0.0015, 0.0848], ["Ga", 0.248, 0.2493, 0.0816], ["Ga", 0.0047, 0.5002, 0.0831], ["Ga", 0.2487, 0.7519, 0.0847], ["Ga", 0.4979, 0.0027, 0.0851], ["Ga", 0.7461, 0.2545, 0.0889], ["Ga", 0.4943, 0.5055, 0.0872], ["Ga", 0.7471, 0.7558, 0.0835], ["As", 0.1295, 0.3807, 0.0363], ["As", 0.3777, 0.1196, 0.0395], ["As", 0.1307, 0.8824, 0.0415], ["As", 0.3769, 0.6266, 0.0435], ["As", 0.6197, 0.38, 0.0485], ["As", 0.8687, 0.1353, 0.0478], ["As", 0.6247, 0.89, 0.0396], ["As", 0.8814, 0.6387, 0.0406], ["Ga", 0.9629, 0.2772, 0.0037], ["Ga", 0.2794, 0.9675, 0.9948], ["Ga", 0.037, 0.739, 0.9986], ["Ga", 0.2441, 0.5331, 0.9943], ["Ga", 0.5118, 0.2501, 0.0028], ["Ga", 0.7225, 0.0544, 0.002], ["Ga", 0.487, 0.7684, 0.0028], ["Ga", 0.7752, 0.4763, 0.0137], ["Nb", 0.3794, 0.702, 0.925], ["Mg", 0.1685, 0.282, 0.6719], ["O", 0.6227, 0.1729, 0.4495], ["O", 0.358, 0.1134, 0.5555], ["O", 0.5245, 0.705, 0.9533], ["O", 0.1403, 0.9296, 0.8415], ["O", 0.9495, 0.7373, 0.7415], ["Nb", 0.0162, 0.4484, 0.7358], ["Mg", 0.2715, 0.2567, 0.5277], ["O", 0.1036, 0.6431, 0.4452], ["Nb", 0.5049, 0.6433, 0.5952], ["Mg", 0.9438, 0.3197, 0.8308], ["O", 0.8757, 0.1374, 0.6113], ["O", 1.0, 0.1801, 0.962], ["Mg", 0.1184, 0.5686, 0.4983], ["O", 0.2828, 0.9047, 0.6412], ["Nb", 0.2966, 0.1351, 0.7429], ["Mg", 0.8183, 0.8926, 0.5006], ["O", 0.1056, 0.3742, 0.8378], ["O", 0.6571, 0.153, 0.6703], ["O", 0.3902, 0.6663, 0.6345], ["O", 0.2298, 0.4336, 0.5158], ["Mg", 0.1527, 0.1703, 0.9348], ["O", 0.5616, 0.4949, 0.6012], ["Nb", 0.0224, 0.6795, 0.6484], ["O", 0.6626, 0.718, 0.858], ["Mg", 0.5429, 0.3072, 0.4797], ["Mg", 0.2076, 0.6607, 0.738], ["O", 0.22, 0.1256, 0.6917], ["Nb", 0.028, 0.8803, 0.7515], ["O", 0.61, 0.7539, 0.6234], ["O", 0.3706, 0.4336, 0.7789], ["O", 0.1467, 0.02, 0.7705], ["Mg", 0.2528, 0.0251, 0.4664], ["Mg", 0.5827, 0.2362, 0.7171], ["O", 0.4432, 0.8952, 0.5608], ["O", 0.1174, 0.0545, 0.6065], ["O", 0.3601, 0.7973, 0.8154], ["O", 0.9927, 0.5738, 0.6094], ["O", 0.2684, 0.1035, 0.864], ["O", 0.84, 0.3682, 0.9801], ["Mg", 0.2777, 0.9842, 0.5871], ["O", 0.5948, 0.1501, 0.5724], ["O", 0.6666, 0.4524, 0.9132], ["O", 0.9159, 0.309, 0.5535], ["O", 0.8188, 0.1967, 0.9043], ["Mg", 0.8898, 0.0096, 0.832], ["O", 0.0512, 0.3118, 0.7127], ["Nb", 0.3776, 0.504, 0.5075], ["O", 0.8349, 0.49, 0.8451], ["O", 0.1359, 0.7663, 0.784], ["O", 0.5731, 0.8458, 0.7886], ["O", 0.2631, 0.801, 0.8962], ["O", 0.6299, 0.3429, 0.7679], ["O", 0.688, 0.9634, 0.6201], ["Nb", 0.5259, 0.8064, 0.8409], ["Mg", 0.6313, 0.8676, 0.6687], ["O", 0.3577, 0.4076, 0.8587], ["O", 0.8205, 0.9959, 0.9632], ["O", 0.6986, 0.317, 0.614], ["Nb", 0.7393, 0.4473, 0.792], ["Nb", 0.3964, 0.4447, 0.7189], ["O", 0.3735, 0.6078, 0.7196], ["O", 0.2049, 0.8795, 0.5465], ["O", 0.6744, 0.9484, 0.536], ["Mg", 0.4884, 0.3754, 0.8177], ["O", 0.0352, 0.9311, 0.7006], ["O", 0.295, 0.6362, 0.4842], ["O", 0.3249, 0.5496, 0.941], ["O", 0.3957, 0.6235, 0.5504], ["O", 0.7999, 0.5329, 0.53], ["O", 0.1491, 0.509, 0.7635], ["O", 0.0407, 0.7335, 0.8669], ["Nb", 0.048, 0.8476, 0.5563], ["O", 0.641, 0.1797, 0.9774], ["O", 0.5353, 0.5439, 0.4776], ["Nb", 0.3347, 0.7835, 0.6746], ["Mg", 0.4235, 0.8531, 0.755], ["Mg", 0.209, 0.9652, 0.8991], ["O", 0.9092, 0.4025, 0.7759], ["Nb", 0.6944, 0.8415, 0.5787], ["O", 0.2882, 0.1921, 0.4746], ["O", 0.461, 0.2339, 0.9073], ["O", 0.2519, 0.0425, 0.9493], ["O", 0.7774, 0.2785, 0.821], ["Mg", 0.6708, 0.6236, 0.504], ["O", 0.2717, 0.8201, 0.7253], ["O", 0.2205, 0.5995, 0.8378], ["O", 0.8264, 0.6526, 0.9104], ["O", 0.2735, 0.4048, 0.6879], ["O", 0.7576, 0.58, 0.7605], ["O", 0.87, 0.2402, 0.4724], ["O", 0.3996, 0.3916, 0.4501], ["Mg", 0.5956, 0.3406, 0.5652], ["Nb", 0.9293, 0.7803, 0.902], ["O", 0.5034, 0.9408, 0.8687], ["O", 0.1062, 0.1901, 0.5384], ["O", 0.4429, 0.3675, 0.9729], ["O", 0.168, 0.6789, 0.6769], ["O", 0.4777, 0.8428, 0.6932], ["O", 0.8728, 0.9304, 0.8847], ["O", 0.9732, 0.4669, 0.4785], ["Mg", 0.7206, 0.2998, 0.9387], ["O", 0.1237, 0.6225, 0.9784], ["Mg", 0.7141, 0.9341, 0.7655], ["O", 0.3545, 0.8308, 0.9758], ["O", 0.4115, 0.2466, 0.7312], ["O", 0.2283, 0.3183, 0.9306], ["Nb", 0.8031, 0.6787, 0.711], ["O", 0.0572, 0.8127, 0.6121], ["O", 0.719, 0.8208, 0.7178], ["O", 0.5374, 0.4003, 0.6925], ["O", 0.8752, 0.912, 0.4452], ["O", 0.4781, 0.0259, 0.4851], ["O", 0.8453, 0.7886, 0.5688], ["O", 0.7182, 0.5785, 0.6798], ["O", 0.8788, 0.7471, 0.6629], ["O", 0.7425, 0.7514, 0.4775], ["O", 0.0971, 0.2966, 0.6201], ["O", 0.9981, 0.1492, 0.8292], ["Mg", 0.1427, 0.9948, 0.6619], ["Nb", 0.1534, 0.0984, 0.8218], ["Nb", 0.2023, 0.7711, 0.8357], ["Nb", 0.2361, 0.4472, 0.8194], ["O", 0.2356, 0.2192, 0.7908], ["O", 0.0586, 0.0573, 0.9024], ["Nb", 0.9077, 0.0779, 0.9248], ["Nb", 0.7178, 0.5609, 0.8766], ["O", 0.294, 0.8595, 0.466], ["O", 0.6172, 0.4925, 0.8299], ["O", 0.9609, 0.5511, 0.6963], ["Nb", 0.3761, 0.3632, 0.9202], ["Mg", 0.3351, 0.7854, 0.518], ["O", 0.0885, 0.0554, 0.4555], ["Mg", 0.9053, 0.6217, 0.5622], ["Nb", 0.0296, 0.1888, 0.5888], ["O", 0.5187, 0.2034, 0.8266], ["O", 0.6114, 0.7105, 0.5517], ["Nb", 0.8496, 0.3785, 0.5106], ["O", 0.393, 0.02, 0.7582], ["O", 0.4489, 0.3581, 0.5305], ["O", 0.9593, 0.9674, 0.5296], ["Nb", 0.6642, 0.168, 0.8033], ["O", 0.7215, 0.0299, 0.8237], ["O", 0.9949, 0.8126, 0.9508], ["O", 0.4501, 0.6759, 0.8769], ["Mg", 0.4409, 0.1071, 0.8682], ["Nb", 0.7104, 0.1522, 0.6195], ["O", 0.0407, 0.698, 0.533], ["Mg", 0.999, 0.1276, 0.4963], ["O", 0.6852, 0.34, 0.5126], ["Nb", 0.4995, 0.0364, 0.5403], ["Mg", 0.6481, 0.4471, 0.6511], ["O", 0.6563, 0.1058, 0.7515], ["O", 0.8962, 0.9443, 0.7777]]}, "structure_after_r2scan": {"lattice_angstrom": [[11.336, 0.0, 0.0], [0.0, 11.336, 0.0], [0.0, 0.0, 33.357]], "sites_fractional": [["Ga", 0.9931, 0.9732, 0.4171], ["Ga", 0.281, 0.2671, 0.4276], ["Ga", 0.0027, 0.5141, 0.4244], ["Ga", 0.2319, 0.7249, 0.4337], ["Ga", 0.5249, 0.0366, 0.4284], ["Ga", 0.7589, 0.2145, 0.4258], ["Ga", 0.4938, 0.4942, 0.4217], ["Ga", 0.776, 0.7769, 0.4251], ["As", 0.1273, 0.3725, 0.3869], ["As", 0.378, 0.1256, 0.3822], ["As", 0.1322, 0.8574, 0.3804], ["As", 0.3721, 0.6293, 0.3846], ["As", 0.6411, 0.3742, 0.3857], ["As", 0.8796, 0.1158, 0.3778], ["As", 0.6229, 0.881, 0.3867], ["As", 0.8702, 0.6277, 0.3822], ["Ga", 0.0036, 0.2524, 0.3406], ["Ga", 0.2474, 0.9965, 0.3405], ["Ga", 0.9997, 0.7474, 0.339], ["Ga", 0.2494, 0.4992, 0.3417], ["Ga", 0.5062, 0.2533, 0.3411], ["Ga", 0.7451, 0.9965, 0.3392], ["Ga", 0.4992, 0.7529, 0.3419], ["Ga", 0.7495, 0.5015, 0.3398], ["As", 0.125, 0.125, 0.2974], ["As", 0.375, 0.375, 0.2974], ["As", 0.125, 0.625, 0.2974], ["As", 0.375, 0.875, 0.2974], ["As", 0.625, 0.125, 0.2974], ["As", 0.875, 0.375, 0.2974], ["As", 0.625, 0.625, 0.2974], ["As", 0.875, 0.875, 0.2974], ["Ga", 0.0, 0.0, 0.2549], ["Ga", 0.25, 0.25, 0.2549], ["Ga", 0.0, 0.5, 0.2549], ["Ga", 0.25, 0.75, 0.2549], ["Ga", 0.5, 0.0, 0.2549], ["Ga", 0.75, 0.25, 0.2549], ["Ga", 0.5, 0.5, 0.2549], ["Ga", 0.75, 0.75, 0.2549], ["As", 0.125, 0.375, 0.2124], ["As", 0.375, 0.125, 0.2124], ["As", 0.125, 0.875, 0.2124], ["As", 0.375, 0.625, 0.2124], ["As", 0.625, 0.375, 0.2124], ["As", 0.875, 0.125, 0.2124], ["As", 0.625, 0.875, 0.2124], ["As", 0.875, 0.625, 0.2124], ["Ga", 0.0, 0.25, 0.1699], ["Ga", 0.25, 0.0, 0.1699], ["Ga", 0.0, 0.75, 0.1699], ["Ga", 0.25, 0.5, 0.1699], ["Ga", 0.5, 0.25, 0.1699], ["Ga", 0.75, 0.0, 0.1699], ["Ga", 0.5, 0.75, 0.1699], ["Ga", 0.75, 0.5, 0.1699], ["As", 0.125, 0.125, 0.1274], ["As", 0.375, 0.375, 0.1274], ["As", 0.125, 0.625, 0.1274], ["As", 0.375, 0.875, 0.1274], ["As", 0.625, 0.125, 0.1274], ["As", 0.875, 0.375, 0.1274], ["As", 0.625, 0.625, 0.1274], ["As", 0.875, 0.875, 0.1274], ["Ga", 0.0007, 0.9999, 0.0845], ["Ga", 0.249, 0.2468, 0.0813], ["Ga", 0.0052, 0.4977, 0.083], ["Ga", 0.2495, 0.7503, 0.0843], ["Ga", 0.4982, 0.0004, 0.0846], ["Ga", 0.7471, 0.2531, 0.0883], ["Ga", 0.4961, 0.5034, 0.0868], ["Ga", 0.7481, 0.7536, 0.0831], ["As", 0.1262, 0.3745, 0.035], ["As", 0.3745, 0.1132, 0.0383], ["As", 0.1288, 0.878, 0.0404], ["As", 0.3749, 0.6207, 0.0428], ["As", 0.6181, 0.3752, 0.0468], ["As", 0.8662, 0.129, 0.0471], ["As", 0.6224, 0.883, 0.0388], ["As", 0.8809, 0.6321, 0.0396], ["Ga", 0.9592, 0.2682, 0.0022], ["Ga", 0.2781, 0.9578, 0.9929], ["Ga", 0.0362, 0.7302, 0.9983], ["Ga", 0.2426, 0.5236, 0.9938], ["Ga", 0.5114, 0.2408, 0.0022], ["Ga", 0.7204, 0.0452, 0.0013], ["Ga", 0.4852, 0.759, 0.0013], ["Ga", 0.7744, 0.47, 0.0117], ["Nb", 0.3727, 0.688, 0.9251], ["Mg", 0.1617, 0.2544, 0.6697], ["O", 0.6143, 0.1646, 0.4455], ["O", 0.3521, 0.0911, 0.5535], ["O", 0.5202, 0.6914, 0.952], ["O", 0.1263, 0.9068, 0.8388], ["O", 0.9452, 0.7071, 0.7376], ["Nb", 0.0072, 0.4205, 0.7335], ["Mg", 0.2683, 0.2384, 0.5261], ["O", 0.0969, 0.6335, 0.4438], ["Nb", 0.4973, 0.6211, 0.5934], ["Mg", 0.9349, 0.2939, 0.8288], ["O", 0.8681, 0.1132, 0.6087], ["O", 0.9936, 0.1668, 0.9609], ["Mg", 0.1107, 0.5568, 0.4968], ["O", 0.2766, 0.8768, 0.6393], ["Nb", 0.2863, 0.1061, 0.7391], ["Mg", 0.8167, 0.8742, 0.5004], ["O", 0.098, 0.3484, 0.834], ["O", 0.6491, 0.134, 0.6678], ["O", 0.3817, 0.6401, 0.6323], ["O", 0.2216, 0.4171, 0.513], ["Mg", 0.1463, 0.156, 0.9343], ["O", 0.5544, 0.4723, 0.5985], ["Nb", 0.0153, 0.6484, 0.647], ["O", 0.6531, 0.694, 0.8541], ["Mg", 0.535, 0.2928, 0.4775], ["Mg", 0.1983, 0.6348, 0.7368], ["O", 0.2102, 0.0955, 0.6877], ["Nb", 0.0205, 0.8521, 0.7494], ["O", 0.601, 0.7325, 0.6213], ["O", 0.3614, 0.4064, 0.7763], ["O", 0.1395, 0.9929, 0.7673], ["Mg", 0.2449, 0.0116, 0.4659], ["Mg", 0.5722, 0.2107, 0.7149], ["O", 0.4396, 0.8741, 0.5585], ["O", 0.1052, 0.0153, 0.6007], ["O", 0.3502, 0.7749, 0.8141], ["O", 0.9901, 0.5485, 0.606], ["O", 0.263, 0.0769, 0.8593], ["O", 0.8386, 0.3609, 0.9783], ["Mg", 0.2775, 0.9581, 0.5854], ["O", 0.5889, 0.1313, 0.5696], ["O", 0.6581, 0.4321, 0.9106], ["O", 0.9118, 0.28, 0.5499], ["O", 0.8158, 0.1825, 0.9025], ["Mg", 0.8841, 0.9823, 0.8299], ["O", 0.0446, 0.2844, 0.7105], ["Nb", 0.3693, 0.4867, 0.5048], ["O", 0.8263, 0.4677, 0.8423], ["O", 0.1271, 0.741, 0.7829], ["O", 0.563, 0.8211, 0.7864], ["O", 0.2549, 0.7838, 0.8938], ["O", 0.6208, 0.316, 0.7653], ["O", 0.6731, 0.943, 0.6179], ["Nb", 0.5164, 0.7853, 0.8391], ["Mg", 0.6211, 0.844, 0.6668], ["O", 0.3497, 0.3863, 0.856], ["O", 0.8151, 0.9832, 0.9621], ["O", 0.693, 0.2954, 0.6112], ["Nb", 0.7301, 0.4208, 0.79], ["Nb", 0.3859, 0.4183, 0.7162], ["O", 0.3645, 0.5822, 0.7172], ["O", 0.2021, 0.8552, 0.5453], ["O", 0.6682, 0.9292, 0.534], ["Mg", 0.4799, 0.3498, 0.8154], ["O", 0.0266, 0.9037, 0.6985], ["O", 0.2899, 0.6197, 0.4818], ["O", 0.3217, 0.5337, 0.9398], ["O", 0.3899, 0.6033, 0.5485], ["O", 0.7959, 0.514, 0.5299], ["O", 0.1411, 0.4819, 0.7604], ["O", 0.0336, 0.7124, 0.8667], ["Nb", 0.0448, 0.8349, 0.5572], ["O", 0.6389, 0.1695, 0.9762], ["O", 0.5309, 0.5277, 0.4763], ["Nb", 0.3265, 0.7551, 0.6732], ["Mg", 0.4137, 0.8262, 0.7535], ["Mg", 0.1997, 0.9478, 0.8973], ["O", 0.9, 0.3746, 0.7733], ["Nb", 0.6843, 0.8213, 0.5765], ["O", 0.2884, 0.1777, 0.4725], ["O", 0.4511, 0.216, 0.9047], ["O", 0.248, 0.0281, 0.9466], ["O", 0.7685, 0.2542, 0.8182], ["Mg", 0.668, 0.6047, 0.5025], ["O", 0.2619, 0.7934, 0.7237], ["O", 0.211, 0.5763, 0.8348], ["O", 0.817, 0.633, 0.9075], ["O", 0.2653, 0.3807, 0.6838], ["O", 0.7507, 0.5504, 0.757], ["O", 0.8624, 0.2278, 0.4695], ["O", 0.3924, 0.3811, 0.4476], ["Mg", 0.5889, 0.3215, 0.5627], ["Nb", 0.9215, 0.761, 0.9016], ["O", 0.4986, 0.9204, 0.8667], ["O", 0.1047, 0.168, 0.5358], ["O", 0.4385, 0.3518, 0.9707], ["O", 0.1611, 0.6514, 0.6753], ["O", 0.469, 0.8145, 0.6919], ["O", 0.868, 0.9111, 0.8838], ["O", 0.9655, 0.4533, 0.4764], ["Mg", 0.7199, 0.2866, 0.938], ["O", 0.1339, 0.6254, 0.9765], ["Mg", 0.7061, 0.9077, 0.7637], ["O", 0.3535, 0.8217, 0.9736], ["O", 0.3991, 0.2207, 0.727], ["O", 0.2222, 0.3034, 0.9285], ["Nb", 0.7943, 0.6529, 0.7084], ["O", 0.0485, 0.7852, 0.6119], ["O", 0.7115, 0.7955, 0.7154], ["O", 0.5272, 0.3766, 0.6898], ["O", 0.8696, 0.9016, 0.4443], ["O", 0.4769, 0.0111, 0.4829], ["O", 0.8371, 0.7736, 0.5666], ["O", 0.7083, 0.5556, 0.6766], ["O", 0.8708, 0.7174, 0.6602], ["O", 0.7414, 0.7332, 0.476], ["O", 0.0955, 0.2593, 0.6171], ["O", 0.9888, 0.1238, 0.8251], ["Mg", 0.1312, 0.9626, 0.658], ["Nb", 0.145, 0.0735, 0.8186], ["Nb", 0.1921, 0.7482, 0.8353], ["Nb", 0.2287, 0.4234, 0.8171], ["O", 0.2275, 0.1914, 0.7866], ["O", 0.0533, 0.0438, 0.9005], ["Nb", 0.9029, 0.0636, 0.9237], ["Nb", 0.71, 0.5396, 0.8739], ["O", 0.2888, 0.8465, 0.4651], ["O", 0.6077, 0.4683, 0.8271], ["O", 0.9524, 0.5206, 0.693], ["Nb", 0.3707, 0.347, 0.9186], ["Mg", 0.332, 0.7673, 0.5161], ["O", 0.0827, 0.0465, 0.4542], ["Mg", 0.9001, 0.6084, 0.5609], ["Nb", 0.023, 0.1581, 0.5849], ["O", 0.5108, 0.1781, 0.824], ["O", 0.605, 0.6888, 0.5498], ["Nb", 0.8441, 0.3611, 0.5091], ["O", 0.3861, 0.9936, 0.7535], ["O", 0.4407, 0.3396, 0.5282], ["O", 0.9555, 0.9536, 0.5295], ["Nb", 0.656, 0.1424, 0.8006], ["O", 0.7152, 0.0048, 0.821], ["O", 0.9865, 0.7978, 0.9499], ["O", 0.441, 0.6593, 0.8767], ["Mg", 0.4339, 0.0858, 0.867], ["Nb", 0.7032, 0.1307, 0.6171], ["O", 0.0341, 0.6867, 0.5321], ["Mg", 0.9895, 0.1161, 0.4943], ["O", 0.6789, 0.3249, 0.51], ["Nb", 0.4949, 0.0171, 0.538], ["Mg", 0.6395, 0.4228, 0.6486], ["O", 0.6478, 0.0793, 0.749], ["O", 0.8881, 0.9131, 0.7759]]}, "definitions": "The barrier for holes is the channel's valence edge less the insulator's, and that for electrons is the insulator's conduction edge less the channel's. By our own rule, the glass's valence edge passes over one filled level for every 20 anions, which in oxides usually puts it 0.2 to 0.7 eV under the highest, and with nitrogen can put it further. Its conduction edge passes over up to as many empty levels that are spread over fewer than ten atoms.", "run_times": ["r²SCAN and HSE06 on the channel's crystal in our DFT code (8 atoms): 46 s on 16 vCPUs (Intel Xeon).", "melt, quench and vibrations of the glass with PET-MAD, 6 runs (110 atoms): 2,274 to 3,875 s each on 4 vCPUs (AMD EPYC).", "r²SCAN relaxation of the glass in our DFT code, 6 runs (110 atoms): 249 to 923 s each on 16 vCPUs (AMD EPYC, Intel Xeon).", "levels of the glass in our DFT code, once with HSE06 and twice with dielectric-dependent PBE0, 6 runs (110 atoms): 264 to 522 s each on 16 vCPUs (AMD EPYC, Intel Xeon).", "melt and quench of the insulator on the channel with PET-MAD, 10 runs (243 atoms): 512 to 2,111 s each on 16 vCPUs (AMD EPYC, Intel Xeon).", "r²SCAN relaxation of the stack in our DFT code, 10 runs (243 atoms): 251 to 1,042 s each on 16 vCPUs (AMD EPYC, Intel Xeon)."]}